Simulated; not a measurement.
{"film": "amorphous In–Zn oxide (In:Zn = 1:1)", "defect": "one added H", "method": "Plane-wave PAW DFT in VASP 6.6.1, with the potentials In_d, Ga_d_GW, Zn, O and H, at 450 eV, in a periodic amorphous cell of about 72 metal atoms, made self-consistent at the one k-point (¼, ¼, ¼). Each run begins with a rough one in PBEsol, which in a charged cell gives a BRMIX warning, as it starts from neutral atoms. Every run is a single point at a structure that r²SCAN relaxed in our DFT code, in a cell that a learned potential had quenched. A defect's structure is a minimum from a search about one site. It needn't be the lowest there, nor its charge the stable one. The cell has one defect for about 100 O, and a uniform background cancels any charge. Its O are matched to the perfect film's by the least movement, which also names any vacant site, and a distance from the defect is from the nearest of that site and its H. r²SCAN and LAK are meta-GGAs, and HSE06 is a screened hybrid. A quadrupole coupling, as NMR sees it, is C_Q = eQV_zz/h, where V_zz is the largest principal value in size of the electric field gradient at the nucleus, with the atoms at rest and no spin. η is that tensor's asymmetry, from 0 to 1, and near 1 the sign of C_Q means little. Q is 2.85783 for ²H, −25.58 for ¹⁷O, 772 for ¹¹⁵In, 107 for ⁷¹Ga and 122 for ⁶⁷Zn, in mb (Pyykkö, Mol. Phys. 116, 1328, 2018), the last good to 8%. The cores are frozen, so their polarisation is left out. The atoms described are any H, any hydroxyl's O, the nearest metal to any H on metal and, where electrons are trapped, the nearby metal or pair of metals whose spheres gain most s electrons in r²SCAN. Beside an H, those must also match the metals that hold the electrons in our DFT code. If that leaves no O or no metal, the most changed one is added, which is that within 4 Å whose 1s level the defect moves most, up or down. In, Ga and Zn count as bonded to O within 2.65, 2.35 and 2.5 Å, and to H within 2.45, 2.2 and 2.25, and H to O within 1.3.", "film's_making": "The film is modelled by 7 cubic, periodic and stoichiometric cells of 162 atoms, with no surface and no hydrogen of their own. A learned potential cooled each from a melt, at 10 K/ps from 1,900 to 700 K, at no pressure. 5 more of this film's cells were dropped for beginning to crystallise. r²SCAN relaxed the cells to zero pressure, though a cube keeps a shear stress of about 1 GPa, and aged them: it put a vacancy (neutral, and +2) or a proton at each O, or a hydride beside each metal atom, relaxed, undid that and relaxed again, and kept any form that was over 0.04 eV lower with no O–O or metal–metal bond. A wider search can still find lower ones. A sputtered or ALD film isn't made so, and its structure may differ.", "known_errors": "Against PySCF's r²SCAN with all electrons in 11 small molecules, the gradients at In, Ga and Zn were on average 10 to 12% too small with the usual potentials, and 2 to 4% with semicore ones, which free the next s and p shells. With either they were about 4% too small at O, and 3% too large at H. In four cells of amorphous InGaZnO₄, semicore potentials raised In's by 10%, Ga's by 9% and Zn's by 4%. No value here is corrected for that. In five defects' cells with the usual potentials, a cutoff of 600 eV or four k-points moved an element's in r²SCAN by under 1% on average. No larger cell was tried, and no second code has repeated a film.", "lab_check": "Against seven measured couplings of Zn, Ga and O in crystalline oxides and hydroxides, r²SCAN's median miss was 20%, which misses our bar of 15%, LAK's 20% and HSE06's 18%. r²SCAN's were 20 to 26% too small at three Ga, 43% at the one Zn, and up to 17% too large at three O. With semicore potentials, which we tried afterwards, its median miss was 18%. We found none at In or H, or in a film.", "series": "Quadrupole couplings: added H atoms in amorphous In–Zn oxide (In:Zn = 1:1)", "cell": {"name": "cell 7, site 131", "atoms_with_no_defect": "In36 Zn36 O90", "side_Å": 12.81, "film's_density_g/cm³": 6.32}, "charge": "+1", "hydrogen_is": "a hydroxyl", "atoms_within_4_Å_of_the_defect_or_described_below,_by_their_numbers_in_this_cell,_xyz_in_Å": "H 162: 0.00 0.00 0.00; O 117: -0.43 -0.78 -0.41; O 158: 0.79 1.83 0.48; O 139: -0.58 -0.21 2.32; In 18: -0.41 -2.13 1.40; In 10: -2.22 0.12 -1.49; In 5: 2.25 1.16 -0.98; In 6: -1.32 2.43 0.64; In 25: 0.75 -1.56 -2.31; O 121: -1.53 2.13 -1.39; O 131: 1.02 1.05 -2.67; O 126: 2.52 -1.01 -1.38; In 4: 0.80 1.38 2.64; O 90: -3.05 1.15 0.64; O 113: -1.19 -1.00 -3.02; Zn 41: -2.62 0.12 2.24; O 82: 1.48 -3.08 1.20; Zn 40: -0.10 2.63 -2.62; Zn 53: 2.83 -2.59 -0.18; O 106: -1.72 -3.44 0.33; O 89: -0.96 2.71 2.67; O 149: 2.43 -0.13 3.12", "nuclei": [{"nucleus": "²H of atom 162", "is": "a hydroxyl's H", "neighbours_(and_how_many_O_each_metal_has)": "nearest O at 0.978 and 2.05 Å; its O has In at 2.26 Å (5 O), In at 2.27 Å (6 O), In at 2.37 Å (6 O)", "C_Q_MHz": {"r²SCAN": 0.259, "LAK": 0.258, "HSE06": 0.261}, "η": {"r²SCAN": 0.03, "LAK": 0.03, "HSE06": 0.03}}, {"nucleus": "¹⁷O of atom 117", "is": "a hydroxyl's O", "neighbours_(and_how_many_O_each_metal_has)": "In at 2.26 Å (5 O), In at 2.27 Å (6 O), In at 2.37 Å (6 O); H at 0.978 Å", "from_the_defect_Å": 0.98, "in_the_perfect_film": "In at 2.12 Å (5 O), In at 2.14 Å (6 O), In at 2.16 Å (5 O)", "moved_from_there_Å": 0.17, "in_the_perfect_film_in_r²SCAN": {"C_Q_MHz": 4.61, "η": 0.32}, "C_Q_MHz": {"r²SCAN": -5.44, "LAK": -5.79, "HSE06": -5.41}, "η": {"r²SCAN": 0.44, "LAK": 0.4, "HSE06": 0.45}}, {"nucleus": "¹¹⁵In of atom 10", "is": "the most changed metal within 4 Å", "neighbours": "O at 2.13, 2.14, 2.15, 2.15, 2.27 and 2.51 Å; nearest metal In at 3.24 Å", "from_the_defect_Å": 2.68, "in_the_perfect_film": "O at 2.14, 2.16, 2.17, 2.18, 2.18 and 2.53 Å; nearest metal In at 3.23 Å", "moved_from_there_Å": 0.11, "in_the_perfect_film_in_r²SCAN": {"C_Q_MHz": 228, "η": 0.22}, "C_Q_MHz": {"r²SCAN": 227, "LAK": 224, "HSE06": 239}, "η": {"r²SCAN": 0.53, "LAK": 0.55, "HSE06": 0.54}}], "other_atoms_within_4_Å": {"columns": "the atom (and its neighbours), its distance from the defect in Å, C_Q in MHz in the perfect film in r²SCAN, the same here in r²SCAN, LAK and HSE06, and η here in r²SCAN", "rows": ["O 158 (In3Zn) 2.05 -2.83 -2.71 -2.52 -2.92 0.17", "O 139 (In3Zn) 2.40 -1.95 -1.97 -1.78 -2.14 0.65", "In 18 (5 O) 2.58 177 -119 -118 -125 0.64", "In 5 (6 O) 2.71 253 -220 -220 -232 0.99", "In 6 (5 O) 2.84 -230 -239 -240 -252 0.80", "In 25 (6 O, was 5 O) 2.89 -77 -172 -171 -180 0.94", "O 121 (In3Zn) 2.97 -1.61 1.89 1.77 2.03 0.64", "O 131 (In3Zn) 3.04 -3.17 4.30 4.00 4.50 0.76", "O 126 (In2Zn2) 3.05 1.70 1.36 1.19 1.50 0.66", "In 4 (6 O) 3.09 163 150 149 158 0.38", "O 90 (In3Zn) 3.32 -2.19 -2.00 -1.87 -2.14 0.18", "O 113 (In4) 3.40 -3.13 2.88 2.72 3.00 0.61", "Zn 41 (4 O) 3.45 16.7 17.7 18.1 18.1 0.82", "O 82 (In3Zn) 3.62 2.04 -2.36 -2.26 -2.50 0.96", "Zn 40 (4 O) 3.71 16.9 15.3 15.6 15.7 0.80", "Zn 53 (4 O) 3.84 10.3 9.8 10.1 10.0 0.42", "O 106 (In2Zn2) 3.86 -1.08 -1.43 -1.40 -1.55 0.71", "O 89 (In3Zn) 3.93 -2.53 -2.41 -2.29 -2.47 0.26", "O 149 (In3Zn) 3.96 -2.52 -2.47 -2.35 -2.60 0.86"]}, "run_times": ["r²SCAN ground state, with core levels and field gradients, in VASP, 2 runs (162 to 163 atoms): 746 to 870 s each on 16 vCPUs (AMD EPYC, Intel Xeon).", "LAK ground state, with core levels and field gradients, in VASP (163 atoms): 720 s on 16 vCPUs (AMD EPYC).", "HSE06 ground state, with core levels and field gradients, in VASP (163 atoms): 2,029 s on 16 vCPUs (Intel Xeon)."]}